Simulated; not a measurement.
{"material": "amorphous In₈₈Si₁₂ oxide", "nominal_atomic_percent": {"In": 34.38, "O": 60.94, "Si": 4.69}, "how_its_cells_were_made": "The learned potential PET-MAD-S 1.6 cooled 6 melts of about 99 atoms (starting temperature 3100 to 3600 K) at 68 to 240 K/ps, with its pressure corrected to DFT's, to 45% of their starting temperature, and then to 300 K in a few ps. VASP, in r²SCAN+rVV10 without spin, then relaxed each glass's atoms and volume at 0 K. Springs kept the hot anions from pairing. So fast a quench leaves more disorder than a real glass has, and the composition may really crystallise or unmix.", "cell": "Number 2 of 6. One cell's values scatter about the glass's.", "atoms_in_the_cell": {"In": 34, "O": 59, "Si": 4}, "structure": {"method": "A learned potential's quench, last relaxed in r²SCAN+rVV10 by our DFT code.", "cubic_cell_side_angstrom": 10.811, "positions_angstrom": {"In": [[1.27, 2.48, 10.66], [4.6, 0.71, 6.29], [9.37, 2.85, 8.85], [10.02, 0.33, 1.41], [3.39, 7.19, 10.0], [6.92, 2.98, 6.64], [0.98, 4.89, 8.45], [8.3, 6.19, 6.79], [0.91, 8.12, 1.08], [6.09, 8.01, 8.39], [3.38, 6.97, 3.05], [9.19, 6.3, 10.32], [1.46, 0.89, 7.51], [7.06, 0.8, 9.26], [8.46, 3.35, 1.02], [3.47, 8.52, 6.35], [5.37, 3.87, 3.83], [8.87, 7.91, 3.45], [9.21, 10.45, 6.68], [3.58, 10.35, 9.9], [3.98, 2.79, 8.77], [0.61, 5.1, 2.21], [2.56, 2.54, 4.3], [7.44, 1.22, 3.9], [0.59, 6.54, 5.6], [5.86, 9.56, 1.34], [6.46, 4.65, 9.43], [8.36, 4.64, 3.91], [3.93, 5.45, 6.45], [5.27, 1.71, 1.34], [0.65, 9.73, 4.36], [0.56, 8.35, 8.42], [6.24, 6.44, 1.41], [3.59, 4.55, 0.78]], "O": [[7.43, 10.59, 5.58], [3.66, 4.18, 4.88], [8.63, 10.65, 10.76], [1.59, 6.75, 9.13], [4.84, 8.7, 9.91], [10.33, 6.62, 1.25], [4.87, 7.93, 1.89], [2.11, 9.04, 2.65], [2.9, 1.9, 6.39], [4.99, 5.88, 10.45], [10.06, 2.1, 0.22], [1.31, 0.5, 1.29], [10.26, 9.24, 2.39], [8.38, 1.35, 7.7], [10.21, 4.59, 9.81], [9.7, 8.97, 5.14], [9.71, 4.01, 2.48], [2.54, 4.06, 9.67], [1.85, 3.6, 1.52], [8.8, 2.67, 5.1], [0.0, 10.27, 8.01], [6.94, 8.03, 6.35], [8.13, 4.23, 7.75], [2.46, 6.49, 1.1], [6.72, 0.44, 2.16], [3.97, 7.04, 5.02], [5.57, 1.57, 7.93], [1.32, 6.43, 3.64], [1.83, 5.24, 6.64], [10.76, 0.8, 5.61], [9.57, 1.1, 3.31], [6.98, 8.85, 3.7], [5.86, 1.99, 5.11], [5.55, 0.3, 10.55], [1.43, 8.52, 5.99], [4.25, 7.14, 7.78], [7.48, 6.54, 8.76], [2.61, 1.3, 9.46], [7.62, 5.17, 0.32], [3.29, 10.23, 7.61], [7.07, 3.09, 2.66], [0.58, 3.04, 4.32], [2.21, 0.41, 3.81], [4.92, 3.15, 10.69], [7.62, 9.5, 8.76], [5.17, 4.22, 7.74], [7.54, 2.73, 10.02], [4.1, 2.47, 2.83], [9.4, 6.16, 4.95], [7.44, 8.32, 0.42], [5.05, 9.68, 5.43], [4.73, 5.29, 2.42], [0.54, 2.62, 8.35], [9.76, 8.32, 9.96], [1.94, 9.03, 10.27], [10.26, 6.71, 7.5], [3.84, 10.73, 1.49], [6.78, 4.72, 5.3], [7.74, 6.33, 2.81]], "Si": [[10.21, 1.99, 4.57], [6.62, 9.18, 5.22], [8.38, 9.16, 10.2], [2.43, 10.63, 2.28]]}}, "density": {"method": "The volume that VASP's r²SCAN+rVV10 gave after the learned potential's quench.", "known_error": "It was 4% from the measured density (root mean square) in 45 oxide glasses and dense films.", "g_per_cm3": 6.52}, "thermal_conductivity": {"method": "Calculated by the harmonic theory of Allen and Feldman, in r²SCAN+rVV10 without spin, by our plane-wave PAW DFT code. That relaxed the cell's atoms again at its volume, to 0.003 eV/Å, and found its force constants by perturbation theory, at 500 eV and Γ. They were interpolated to 4×4×4 wavevectors, with the long-ranged forces of the Born charges. A mode's diffusivity sums its couplings to the others by the heat flux, and we gave that sum's delta function a Gaussian's standard deviation of 1.1 meV, which is four spacings of the lower half of the modes. The modes have Bose–Einstein statistics, and the structure is frozen at every temperature. Anharmonicity, the long free paths of sound waves, any electrons' heat and a film's interfaces are left out.", "known_error": "It usually reads low, and it failed its check on films. For about 55 bulk oxide glasses at room temperature, it gave a median 0.8 of the measured value, and 0.65 to 1.1 for eight in ten. About a quarter of those were measured as diffusivities, which we multiplied by our own heat capacities. For 19 oxide and nitride films the median was 0.8 too, but that range was 0.5 to 1.6, and it predicted the changes between one laboratory's films no better than assuming none. In–Zn and In–Ga–Zn oxides read 0.45 to 0.75, and no oxide of Hf or Zr could be checked. Other temperatures are nearly unchecked, and the cold values can be much lower still, as Si₃N₄'s was at 100 K.", "at_300_k_w_per_m_k": 0.743, "along_x_y_and_z_at_300_k_w_per_m_k": [0.763, 0.754, 0.711], "by_temperature_w_per_m_k": {"100 K": 0.436, "150 K": 0.563, "200 K": 0.647, "250 K": 0.704, "300 K": 0.743, "400 K": 0.789, "500 K": 0.814, "600 K": 0.829}}, "dielectric_response": {"method": "Perturbation theory in r²SCAN+rVV10 by our DFT code, on a shifted 2×2×2 mesh, with the ions' part from the harmonic modes at Γ. One soft mode can dominate that part in a cell.", "known_error": "These weren't themselves checked against measurements. In 356 oxide cells both constants were a median 2% above those of a method in VASP, whose static constant erred by about 25% against measured oxides. That one was 1.6 to 1.8 times too high for five of nine films with much La or Zr, and only 0.4 to 0.6 of the four highest measured constants, those of Nb₂O₅, SrTa₂O₆, LaLuO₃ and a bismuth borate.", "electronic_dielectric_constant": 4.25, "static_dielectric_constant": 16.3, "mean_born_charges_e": {"In": 3.26, "O": -2.1, "Si": 3.25}}, "notes_on_the_results": {"remarks": ["1 of the 6 melts showed Bragg peaks at first, and ended amorphous only when cooled again, faster."]}, "run_times": ["r²SCAN+rVV10 relaxation, perturbation theory with a field and Allen–Feldman sums in our DFT code (97 atoms): 666 s on 16 vCPUs (AMD EPYC)."]}